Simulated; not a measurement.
{"property": "adsorption energy", "adsorbate": "SiMe3(NMe2)", "adsorbate_name": "(dimethylamino)trimethylsilane", "adsorbate_formula": "C5H15NSi", "surface": "dried amorphous SiO₂, with strained, exposed Si and 1.4 free OH per nm²", "series": ["Adsorption of trimethylsilyl compounds, Me3SiX, on dried amorphous SiO₂, with strained, exposed Si and 1.4 free OH per nm², changing the group X", "Adsorption of SiMe3(NMe2) on amorphous SiO₂, changing how the surface is ended"], "definition": "The energy of the slab with one adsorbate, less those of the relaxed clean slab and the free adsorbate, so that a negative one means binding. It has no zero-point, thermal or spin–orbit term.", "method": "Plane-wave PAW DFT, with a dipole correction and Gaussian smearing of 0.01 eV, extrapolated to none. r²SCAN+rVV10 relaxed the slabs at a cutoff of 570 eV with the Γ point. rev-vdW-DF2, RPBE-D3, HSE06-D3 and ωB97M-V are self-consistent single points on those structures, at 510 eV (570 for ωB97M-V). D3 is the dftd3 library's, with zero damping for RPBE and Becke–Johnson damping for HSE06. The free adsorbate is in a box, at Γ, relaxed from a conformer that the learned potential OrbMol chose. The DFT code's cutoffs are the middle of a smooth edge, and its single points have its search for lower electronic states. The slab's runs have no spin, and that with the adsorbate was tested for a magnetic state.", "slab": "The slab was cut from a glass that the learned potential PET-MAD-S 1.6 quenched from the melt, and that r²SCAN+rVV10 relaxed to zero stress. Its lower part is held, and the cut bonds there are capped with H or OH. That potential chose which silanols to condense, and annealed the top, and r²SCAN+rVV10 then chose among several forms. Its cell has 58 O, 29 Si and 8 H, and one adsorbate on one side, which is 0.69 per nm².", "search": "The learned potential PET-MAD with D3 and another learned potential proposed poses from 240 starts and 48 further moves. DFT took a few steps in 10 trials, and went on to relax 5. The search was for the whole molecule, and didn't look for its reactions, whose products may lie much lower. Starts were put in contact, so a barrier may lie between the gas and a structure here.", "known_errors": "Against 14 measured energies of small molecules on hydroxylated silica, r²SCAN+rVV10 failed our check. It missed them by 0.51 eV on average (95% of their mean), mostly binding too strongly, and changes between like cases by 0.30 eV (326%). The other methods' errors in the energies were 83% in rev-vdW-DF2, 78% in RPBE-D3, 101% in HSE06-D3 and 93% in ωB97M-V. All but one of those cases set a powder against the best site of a small patch of glass, which has deep hollows and strained Si. They leave out additions across a Si–O bond, by a rule made after the first results. On quartz, the one crystal, r²SCAN+rVV10's error was 5%. None of those adsorbates had Si. In 76 adsorptions of molecules on silicon and, less often, its oxide and nitride, mostly weak ones, the mean differences from our values corrected to CCSD(T) were 8% (0.05 eV) for r²SCAN+rVV10, 10% for rev-vdW-DF2, 12% for ωB97M-V, 15% for RPBE-D3 and 17% for HSE06-D3. In 70 random cases, two searches that were at least as thorough as this one differed by over 0.05 eV in five (by up to 1.2 eV, or about 50%), and in a sixth only one of them found a minimum with the molecule whole. So a lower structure is missed in a few per cent or more. In 25 cases, 1.3 to 2 times the area moved the energy by 0.02 eV on average (1%), and 0.19 at most. In 27 cases on nine crystalline faces, a slab half as thick again moved it by 0.01 eV on average (1%) and 0.08 at most, but on rutile TiO₂(110) the thickness moved it by up to 0.3 eV (12%). ", "notes": ["This is one patch of 1.5 nm² of one glass, whose sites differ from each other and from other patches'. It has strained small rings, and hollows about 5 Å deep. Its two silanols are a vicinal pair, with no hydrogen bond. One top Si is strongly flattened, and may be unusually reactive.", "The energies here count from a higher, metastable form."], "in_r²SCAN+rVV10": {"geometry": {"about": "A bond here is a distance within 0.4 Å of the sum of two covalent radii, or 0.3 Å with H.", "binding": "Its N is bonded to 1 Si of the surface.", "bonds_to_the_surface": {"adsorbate N (which had bonds to 2 C and 1 Si) to surface Si (which had bonds to 4 O)": {"ang": [1.94], "bond_index_ICOBI": [0.54]}}, "height_of_its_lowest_C_over_the_outermost_O_ang": 0.26, "its_most_changed_bonds_free_and_adsorbed_ang": {"Si–N": [[1.735, 1.868]], "C–N": [[1.449, 1.503], [1.449, 1.503]], "Si–C": [[1.869, 1.847], [1.877, 1.863], [1.869, 1.868]]}, "angles_free_and_adsorbed_deg": {"at its bonded N": [[111.6, 120.0, 120.1], [105.5, 108.2, 109.0]]}, "largest_move_in_the_slab_but_for_H_ang": {"O": 0.49}, "shortest_distance_to_its_periodic_images_ang": 6.73}, "parts_of_the_energy_eV": {"straining_the_slab": 1.38, "straining_the_adsorbate": 0.41, "joining_the_two_in_those_shapes": -3.64}, "rVV10's_term_within_the_whole_eV": -0.51, "bader_charges_e": {"net_on_the_adsorbate's_atoms": 0.08, "at_its_closest_bonds_before_and_after": {"adsorbate N (which had bonds to 2 C and 1 Si)": [-1.51, -1.58], "surface Si (which had bonds to 4 O)": [3.31, 3.31]}}, "dipole_of_the_free_adsorbate_debye": 0.21, "shift_of_the_vacuum_level_on_adsorption_eV": -1.18, "other_relaxed_structures": [{"binding": "Its N is bonded to 1 Si of the surface.", "closest_bonds": ["adsorbate N (which had bonds to 2 C and 1 Si) to surface Si (which had bonds to 4 O), 1.96 Å"], "energy_from_the_same_zero_eV": -1.82}, {"binding": "No atom of it is within bonding distance of the surface. It accepts 1 hydrogen bond.", "energy_from_the_same_zero_eV": -1.01}], "structure": {"about": "In Å, from the slab's nearest atom, with z along the outward normal.", "cell_ang": [[12.048, 0.0, 0.0], [-0.184, 12.041, 0.0], [0.0, 0.0, 31.0]], "adsorbate": ["Si 0.05 -1.35 2.84", "C -0.08 -2.98 1.97", "H -0.52 -3.71 2.66", "H -0.70 -2.94 1.08", "H 0.90 -3.36 1.68", "C 1.16 -1.55 4.33", "H 2.10 -2.04 4.09", "H 0.63 -2.20 5.04", "H 1.37 -0.61 4.85", "C -1.58 -0.62 3.38", "H -2.29 -1.43 3.59", "H -2.04 0.01 2.61", "H -1.48 -0.03 4.29", "C 0.88 1.23 2.43", "N 0.87 -0.10 1.73", "C 2.31 -0.48 1.57", "H -0.13 1.56 2.66", "H 1.35 1.98 1.78", "H 1.46 1.14 3.35", "H 2.39 -1.54 1.33", "H 2.83 -0.28 2.50", "H 2.75 0.11 0.77"], "nearest_atoms_of_the_slab": ["Si 0.00 0.00 0.00", "O -0.79 1.46 0.42", "O 0.87 -1.40 -0.54", "O -1.55 -0.85 0.14", "O 2.85 -4.79 0.96", "O 1.03 0.98 -0.95", "O -3.31 1.08 0.46", "O 3.01 -3.06 -0.91", "O -1.88 -5.69 1.14", "O 3.12 -0.70 -1.94", "Si 2.07 -1.87 -1.53", "Si -3.15 -0.48 -0.09", "O 2.58 4.65 1.47", "Si 3.97 -4.00 -0.01", "O 0.51 -6.48 0.71", "Si -2.14 2.25 0.14", "O 5.23 -3.02 0.47", "Si 2.10 -6.23 0.53", "O -1.86 3.75 0.79", "H -2.82 -5.62 0.94", "O -4.41 -1.42 0.50", "O -1.19 -2.18 -2.32", "H 3.49 4.80 1.74", "Si 4.64 -0.24 -2.23", "O 5.62 -0.93 -1.12", "O 4.70 1.40 -2.13"]}}, "orbital_levels_from_the_vacuum_eV": {"about": "A thin slab's edges differ from a thick crystal's, and may be those of either face. An empty level within 1.2 eV of the vacuum is left out.", "r²SCAN+rVV10": {"clean_slab_over_the_whole_zone": {"highest_filled": -8.0, "lowest_empty": -2.19}, "free_adsorbate": {"highest_filled": -4.97}, "with_the_adsorbate_on_the_mesh": {"highest_filled": -6.37, "shares_of_those_on_the_adsorbate": [0.01]}}, "HSE06": {"clean_slab_over_the_whole_zone": {"highest_filled": -8.93, "lowest_empty": -2.01}, "free_adsorbate": {"highest_filled": -5.67}, "with_the_adsorbate_on_the_mesh": {"highest_filled": -7.26, "shares_of_those_on_the_adsorbate": [0.02]}}}, "runs_below": "They are those on the slab with its adsorbate, and any that ran out of memory. The references' had like inputs, and are left out with their warnings. The first steps were stopped after six on purpose, which the DFT code can call a failure.", "run_times": ["relaxations with a learned potential, and not DFT (117 atoms): 27 s on one shared H100.", "search for poses with the learned potential PET-MAD-S 1.6.0 and D3 (117 atoms): 2,254 s on 16 vCPUs (AMD EPYC).", "r²SCAN+rVV10 first steps from several poses in the DFT code, 3 runs (117 atoms): 202 to 421 s each on 8 vCPUs (AMD EPYC).", "r²SCAN+rVV10 relaxation, 5 runs (117 atoms): 36 to 265 s each on 8 vCPUs (AMD EPYC).", "r²SCAN+rVV10 single point, 3 runs (117 atoms): 127 to 288 s each on 8 vCPUs (AMD EPYC).", "rev-vdW-DF2 and RPBE single points (117 atoms): 56 s on 8 vCPUs (AMD EPYC).", "HSE06 single point (117 atoms): 13 s on one H200.", "ωB97M-V single point (117 atoms): 22 s on one H200."]}